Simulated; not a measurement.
{"formula": "BaSnF4", "space_group": "R-3m", "property": "spin–orbit splittings at the band edges", "method": {"name": "r²SCAN with spin–orbit coupling", "program": "dft", "known_error": "In our tests on 11 semiconductors with no atom heavier than tellurium, r²SCAN's split-off energies were typically 5% under the measured ones (in Carrier and Wei, arXiv:cond-mat/0403409), while its gaps are usually too narrow, and its spin splittings have had only one test against measurement (Sakano et al., arXiv:1205.3005)."}, "notes": ["The bands, and so the gap, were made self-consistent with spin–orbit coupling, with no atom moved.", "The crystal has an inversion, which with time reversal keeps every level twofold, so no band's spins are split.", "Coordinates of k are in the reciprocal axes of the conventional cell.", "The remaining notes are on the crystal's structure and ground state.", "The gap of a halide in r²SCAN is typically 25 to 35% too narrow, by our tests."], "caution": "The crystal's structure or ground state is in some doubt; see the notes after the results.", "structure": {"cell": {"a": 4.273, "c": 20.582}, "sites": [["Ba", "3a", 0, 0, 0], ["Sn", "3b", 0, 0, 0.5], ["F", "6c", 0, 0, 0.1303], ["F", "6c", 0, 0, 0.3794]], "relaxed_in": "r²SCAN", "starting_structure": "a calculated one from the Materials Project"}, "values": {"r²SCAN_gap_without_the_coupling_eV": 4.03, "r²SCAN_gap_with_the_coupling_eV": 4.0, "valence_top_at": "near k = (0.33, 0.32, 0.45)", "conduction_bottom_at": "zone-boundary point k = (0, 0, 1.5)", "valence_spin_splitting_meV": 0, "valence_spin_splitting_coefficient_α_eV_Å": 0, "conduction_spin_splitting_meV": 0, "conduction_spin_splitting_coefficient_α_eV_Å": 0}, "ground_state": {"method": "r²SCAN", "program": "dft", "energy_above_hull_meV_per_atom": 128, "magnetic_order": "none"}, "notes_on_the_results": {"notes": ["Without the coupling, neither edge is a threefold level that lies clear of the other bands, so no split-off energy is given.", "The remaining notes are on the crystal's structure and ground state.", "The crystal lies 128 meV per atom above another structure of this formula, one from the Materials Project in space group P4/nmm."]}, "run_times": {"this_property": ["r²SCAN+SOC single point with band energies (6 atoms, 108 k-points, with a search for the band edges over many further k-points): 7 s on 16 vCPUs (Intel Xeon)."]}}